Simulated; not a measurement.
{"formula": "SrWO4", "space_group": "Cmc2_1", "property": "effective masses", "method": {"name": "r²SCAN without spin–orbit coupling or phonons, as the bare bands' conductivity masses, averaged over each edge's carriers at 300 K", "program": "The DFT code and BoltzTraP2 26.3.1", "known_error": "We have no test on bands as narrow as its holes', whose masses depend strongly on the functional, and whose real carriers often hop as small polarons, while in our tests the electrons' masses of 12 semiconductors were 8% off HSE06's."}, "notes": ["A carrier's mass is the harmonic mean over directions.", "The distance to the next band is the least at one k-point, among the states within 0.1 eV of the edge.", "Spin–orbit coupling on its heavy atoms can change the masses markedly.", "Values are capped at 50 mₑ. A heavier mass is only rough, and the interpolation's noise can make it far too light.", "Coordinates of k are in the reciprocal axes of the conventional cell.", "The remaining notes are on the crystal's structure and ground state.", "The gap in r²SCAN is typically 20 to 30% too narrow, by our tests."], "structure": {"cell": {"a": 3.872, "b": 14.519, "c": 5.753}, "sites": [["Sr", "4a", 0, 0.1593, 0], ["W", "4a", 0, 0.4103, 0.0429], ["O", "4a", 0, 0.0807, 0.5721], ["O", "4a", 0, 0.3069, 0.2346], ["O", "4a", 0, 0.343, 0.7848], ["O", "4a", 0, 0.4747, 0.3837]], "relaxed_in": "r²SCAN", "starting_structure": "a calculated one from the Alexandria database"}, "values": {"electron_mass_mₑ": 1.3, "electron_masses_by_direction_mₑ": {"along a": 0.92, "along c": 1.5, "along b": 2.1}, "electron_density_of_states_mass_mₑ": 1.4, "effective_density_of_conduction_states_at_300_K_per_cm3": 4.1e+19, "conduction_bottom_at": "Γ", "distance_to_the_next_conduction_band_eV": 0.0, "hole_mass_mₑ": 3.6, "hole_masses_by_direction_mₑ": {"along a": 1.3, "along c": 16, "along b": "over 50"}, "hole_density_of_states_mass_mₑ": 12, "effective_density_of_valence_states_at_300_K_per_cm3": 1e+21, "valence_top_at": "near k = (0.5, 0.19, 0.34)", "distance_to_the_next_valence_band_eV": 0.0}, "ground_state": {"method": "r²SCAN", "program": "dft", "energy_above_hull_meV_per_atom": 99, "magnetic_order": "none"}, "notes_on_the_results": {"notes": ["Holes, whose edge lies at a point near k = (0.5, 0.19, 0.34): 1.31 mₑ along a, 16.5 along c and 71 along b, with a harmonic mean of 3.57. Their density-of-states mass, with all bands and valleys, is 11.8 mₑ. At the edge's own wavevector, the next band lies 0.05 eV lower. Among the states within 0.1 eV of the edge, that vertical distance falls to zero.", "The remaining notes are on the crystal's structure and ground state.", "The crystal lies 99 meV per atom above another structure of this formula, one from the Materials Project in space group I4_1/a."]}, "run_times": {"this_property": ["r²SCAN single point with band energies, 2 runs (12 atoms, 60 k-points): 10 s (bands at 1 k-point) and 20 s (bands at 80 k-points) on 4 vCPUs (AMD EPYC).", "r²SCAN single point with band energies, 4 runs (12 atoms, 60 k-points): from 13 s (bands at 281 k-points) to 18 s (bands at 257 k-points) on 16 vCPUs (AMD EPYC), summing to 57 s.", "BoltzTraP2, band interpolation and Boltzmann transport (12 atoms, 6 bands, 578 irreducible k-points): 6 s on 4 vCPUs (AMD EPYC).", "Together these used 18 vCPU-minutes."]}}